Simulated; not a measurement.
{"formula": "Al2Ge2O7", "space_group": "P2_1/c", "property": "refractive index and optical absorption", "method": {"name": "r²SCAN by independent particles, moved to HSE06's gap, without excitons, local fields, phonons or spin–orbit coupling", "program": "dft", "known_error": "In our tests on 54 crystals with direct gaps over 1.2 eV, it missed the refractive index measured below the gap by 3% on average, while Abbe numbers were about a quarter too high, and absorption near the edge was often only half the measured."}, "notes": ["The remaining notes are on the crystal's structure and ground state.", "The gap in r²SCAN is typically 20 to 30% too narrow, by our tests."], "values": {"refractive_index_at_long_wavelengths": 1.69, "electronic_permittivity": 2.86, "refractive_index_at_589_nm": 1.71, "refractive_index_at_589_nm_by_polarisation": {"at 25° from c": 1.69, "along b": 1.71, "at 11° from a": 1.73}, "birefringence_at_long_wavelengths": 0.03, "birefringence_at_589_nm": 0.031, "abbe_number": 61, "onset_of_direct_absorption_at_1_per_μm_eV": 5.73, "onset_above_band_gap_eV": 0.27, "onset_of_direct_absorption_at_10_per_μm_eV": 6.81, "direct_absorption_at_589_nm_per_μm": 0, "efficiency_of_an_ideal_solar_cell_0.5_μm_thick_by_direct_absorption_percent": 0.0}, "structure": {"cell": {"a": 4.972, "b": 9.604, "c": 5.405, "beta": 104.47}, "sites": [["Al", "4e", 0.335, 0.1912, 0.6622], ["Ge", "4e", 0.1613, 0.6017, 0.3199], ["O", "2a", 0, 0, 0], ["O", "4e", 0.1016, 0.2194, 0.3303], ["O", "4e", 0.3067, 0.0092, 0.6436], ["O", "4e", 0.4306, 0.7113, 0.4969]], "relaxed_in": "r²SCAN", "starting_structure": "a calculated one from the Alexandria database"}, "ground_state": {"method": "r²SCAN", "program": "dft", "energy_above_hull_meV_per_atom": 73, "magnetic_order": "none"}, "notes_on_the_results": {"notes": ["Every transition is moved up by 1.18 eV, which makes the least direct gap 5.46 eV, as in HSE06. That is also its band gap.", "The transition across r²SCAN's least direct gap, at Γ, is forbidden or nearly so: its Kane energy 2|p|²/m is under 0.01 eV. The first transition at that point whose mean Kane energy is 1 eV or more lies 0.09 eV higher.", "Some polarisation reaches 1 per μm at 5.58 eV, and at 5.91 eV all of them do, a spread of 0.34 eV. The first polarisation lies at 32° from a and the last along b, 90° apart.", "Up to 12 eV, the mean ε₂, smoothed, has peaks of 1.3 at 7.7 eV and 1.6 at 8.7 eV.", "The onsets share the error of HSE06's gap. In our tests on crystals other than halides to which it gave 4 to 6 eV, HSE06 missed 14 measured band gaps by 0.4 eV on average, nearly always too narrow, and 28 edges of absorption by as much, either way.", "The remaining notes are on the crystal's structure and ground state.", "Another structure of this formula, a measured one (COD 1001676) in space group C2/c, lies 45 meV per atom below the crystal."]}, "run_times": {"this_property": ["HSE06 single point with band energies (22 atoms, 24 k-points, bands at 4 k-points): 15 s on 16 vCPUs (AMD EPYC).", "r²SCAN single point with independent-particle optics, 2 runs (22 atoms, 60 k-points): 23 s (1 k-point for the optics, 36 empty bands) and 5.8 min (58 empty bands) on 4 vCPUs (AMD EPYC).", "Together these used 29 vCPU-minutes."]}}